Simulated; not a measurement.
{"formula": "Ti3MoSn2", "space_group": "Cmmm", "property": "plasma frequency and Fermi velocity", "method": {"name": "r²SCAN", "program": "The DFT code and BoltzTraP2 26.3.1", "known_error": "In our tests on 28 metals, its plasma frequencies missed the measured ones by 13% in the median and were mostly too high, most of all in the magnets Fe and FeSn, at 1.7 and 2.6 times the measured."}, "notes": ["BoltzTraP2 interpolated the bands from 1144 irreducible k-points. The sums over the Fermi surface are at 300 K, without spin–orbit coupling. The plasma frequency is Drude's, unscreened. All electrons are taken to have one mean free path λ, which isn't calculated. Correlations that make electrons heavier are left out.", "These are the figures of the magnetic order that is given, and can change much with that order."], "caution": "The crystal's structure or ground state is in some doubt; see the notes after the results.", "structure": {"cell": {"a": 4.382, "b": 13.074, "c": 3.718}, "sites": [["Ti", "2a", 0, 0, 0], ["Ti", "4i", 0, 0.3338, 0], ["Mo", "2c", 0.5, 0, 0.5], ["Sn", "4j", 0, 0.1571, 0.5]], "relaxed_in": "r²SCAN", "starting_structure": "a calculated one from the Alexandria database"}, "values": {"plasma_frequency_eV": 2.56, "rms_fermi_velocity_1e5_m_per_s": 2.93, "resistivity_times_mean_free_path_1e-16_ohm_m2": 23.7, "lowest_plasma_frequency_eV": 2.34, "highest_plasma_frequency_eV": 2.91, "resistivity_times_mean_free_path_along_best_axis_1e-16_ohm_m2": 19.7, "resistivity_times_mean_free_path_along_worst_axis_1e-16_ohm_m2": 28.1}, "ground_state": {"method": "r²SCAN", "program": "dft", "energy_above_hull_meV_per_atom": 62, "magnetic_order": "antiferromagnetic"}, "notes_on_the_results": {"notes": ["The plasma frequency is 2.91 eV along a, 2.40 along c and 2.34 along b, with a root mean square of 2.56. On their own k-mesh, these sums have 0.52 states per eV and atom at the Fermi level.", "The resistivity times λ is 19.7 × 10⁻¹⁶ Ω m² along a, 25.0 along c and 28.1 along b, with a harmonic mean of 23.7.", "The remaining notes are on the crystal's structure and ground state.", "DFT often gives a metal weak moments that the real one lacks, so this one's may not be real."]}, "run_times": {"this_property": ["r²SCAN single point with band energies, 8 runs (12 atoms, 432 k-points, spin-polarised): from 26 s (bands at 186 k-points) to 49 s (bands at 572 k-points) on 16 vCPUs (AMD EPYC), summing to 5.5 min.", "BoltzTraP2, band interpolation and Boltzmann transport, 4 runs (12 atoms): from 3 s (14 bands, 78 irreducible k-points) to 10 s (18 bands, 1,144 irreducible k-points) on 4 vCPUs (AMD EPYC), summing to 22 s.", "Together these used 89 vCPU-minutes."]}}